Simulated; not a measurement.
{"formula": "V5Ge2As", "space_group": "I4/mcm", "property": "electric field gradients and quadrupole couplings", "method": {"name": "r²SCAN", "program": "dft", "known_error": "In our tests on 74 crystals, 83 quadrupole couplings of various elements lay typically 10% from the measured ones, and within 25% four times in five, though small ones can be far off."}, "notes": ["The gradients are for atoms at rest. Vzz is the tensor's principal value of largest size. A coupling is the size of eQVzz/h, for the isotope's tabulated quadrupole moment Q (Stone, IAEA, INDC(NDS)-0833, 2021). A site's number counts its element's sites in the structure's order."], "caution": "Some of these results are doubtful; see the notes after them.", "values": {"sites": {"V1": {"Vzz_1e21_V_per_m2": 4.86, "asymmetry": 0.0, "isotope": "51V", "quadrupole_coupling_size_MHz": 6.11, "highest_NQR_line_MHz": 1.31}, "V2": {"Vzz_1e21_V_per_m2": 2.37, "asymmetry": 0.4, "isotope": "51V", "quadrupole_coupling_size_MHz": 2.98, "highest_NQR_line_MHz": 0.628}, "Ge": {"Vzz_1e21_V_per_m2": 7.53, "asymmetry": 0.51, "isotope": "73Ge", "quadrupole_coupling_size_MHz": 35.7, "highest_NQR_line_MHz": 5.82}, "As": {"Vzz_1e21_V_per_m2": 5.83, "asymmetry": 0.0, "Vzz_axis": "along c (towards a neighbouring V)", "isotope": "75As", "quadrupole_coupling_size_MHz": 43.8, "highest_NQR_line_MHz": 21.9}}}, "structure": {"cell": {"a": 6.264, "c": 11.202}, "sites": [["V", "4c", 0, 0, 0], ["V", "16l", 0.1608, 0.6608, 0.1563], ["Ge", "8h", 0.361, 0.861, 0], ["As", "4a", 0, 0, 0.25]], "relaxed_in": "r²SCAN", "starting_structure": "a calculated one from the Alexandria database"}, "ground_state": {"method": "r²SCAN", "program": "dft", "energy_above_hull_meV_per_atom": 91, "magnetic_order": "none"}, "notes_on_the_results": {"notes": ["By Löwdin's projections, As's p orbital along the axis of Vzz holds 1.26 electrons, and the two across it 1.30 each on average. These counts move charge from anions to cations, so they compare only between sites with like neighbours, and to about 0.03 electron. In our tests an imbalance of under 0.2 electron followed the gradient poorly.", "At V1, V2 and Ge, a coarser mesh of k-points may change the gradient by up to a quarter, or by 0.04 × 10²¹ V/m² where it is small."]}, "run_times": {"this_property": ["r²SCAN single point with electric field gradients (16 atoms, 800 k-points): 21 s on 16 vCPUs (Intel Xeon).", "r²SCAN single point with electric field gradients (16 atoms, 432 k-points): 50 s on 4 vCPUs (Intel Xeon).", "r²SCAN single point (16 atoms, 432 k-points): 60 s on 4 vCPUs (Intel Xeon).", "Together these used 13 vCPU-minutes."]}}